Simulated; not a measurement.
{"formula": "Sr2MgZn5", "space_group": "Cmcm", "property": "orbital make-up of the electronic states", "method": {"name": "r²SCAN, with Löwdin's projections of the states", "program": "our DFT code", "known_error": "In our tests on 61 crystals, our DFT code and VASP agreed within 0.05 eV on a centre and 1 point on a share nine times in ten, but another choice of orbitals often changes a share by 10 to 60% of itself, and typically moves a centre by 0.1 eV, or by 0.3 for an early metal's d and 0.7 for a metal's p."}, "notes": ["Our DFT code projects the states on free atoms' orbitals, made orthogonal by Löwdin's method, and our own script averages over energy, so counts and shares are approximate.", "A shell's centre is the mean energy of the middle 80% of its filled states, over all its element's atoms, and its marks are the means around their 10% and 90% points. Its count includes its share of the bonds, so a formally empty shell has one too.", "In our tests against measurement (in arXiv:1505.05245 and arXiv:2007.11150), r²SCAN put the d states of Zn and Cd 1.6 to 3.2 eV too high.", "Energies are from the Fermi level, and states are counted down to −17 eV. A shell may have gaps between its marks, so its centre is a mean and needn't be a level. Weight in a distant band can pull a mark far out, and the centre too.", "Densities of states are of both spins, and are converged to about 5%, except beside narrow peaks and in dips. Those at the Fermi level are averaged over about 0.1 eV, so beside a steep edge they take in its tail.", "The empty d shell of Sr is projected on for the shares, and not for the counts.", "The d shell of Sr is wide enough to take in part of the neighbours' states, so its weight at the Fermi level can be too high."], "caution": "Some of these results are doubtful; see the notes after them.", "structure": {"cell": {"a": 4.535, "b": 17.172, "c": 9.445}, "sites": [["Sr", "4a", 0, 0, 0], ["Sr", "4c", 0, 0.2075, 0.25], ["Mg", "4c", 0, 0.5606, 0.25], ["Zn", "4c", 0, 0.3969, 0.25], ["Zn", "8f", 0, 0.1808, 0.6127], ["Zn", "8f", 0, 0.3443, 0.5084]], "relaxed_in": "r²SCAN", "starting_structure": "a calculated one from the Alexandria database"}, "values": {"filled_shells": {"Zn 3d": {"electrons_per_atom": 10.0, "centre_eV": -7.3, "lower_mark_eV": -7.7, "upper_mark_eV": -6.9}}, "states_at_the_fermi_level_per_eV_per_atom": 0.58, "mean_states_per_eV_per_atom_in_ranges_from_the_fermi_level": {"−1.5 to 0 eV": 0.45, "−0.3 to 0 eV": 0.59, "0 to 0.3 eV": 0.53, "0 to 1.5 eV": 0.44}, "shares_at_the_fermi_level_percent": {"Sr 4d": 46, "Zn 3d": 1, "the rest": 54}, "states_at_the_fermi_level_per_eV_per_atom_of_its_element": {"Sr 4d": 1.07, "Zn 3d": 0.006}}, "ground_state": {"method": "r²SCAN", "program": "our DFT code", "energy_above_hull_meV_per_atom": 73, "magnetic_order": "none"}, "notes_on_the_results": {"notes": ["Within 1.5 eV of the Fermi level the density of states, per eV and atom and averaged over about 0.1 eV, is highest (0.60) at −0.10 eV. It stays above half of that from −1.43 to +1.23 eV. Within 1.5 eV of the Fermi level it is lowest (0.25) at the upper end of that range.", "The rest of the states lies in shells that aren't named, such as most elements' outer s, or in no orbital, as between the atoms. At the Fermi level it is so large that the named shells are a poor description. Most metals' empty p shells aren't projected on, so their neighbours' counts and shares take in part of that weight."]}, "run_times": {"this_property": ["Our DFT code, r²SCAN single point with density of states, 2 runs (16 atoms, 256 k-points, 1,575-point k-mesh for the density of states): 62 to 72 s each on 16 vCPUs (AMD EPYC).", "Of these, the runs added for the analysis of the shells (methods run: r²SCAN) used 17 vCPU-minutes.", "Of these, the runs added for the analysis of the Fermi level (methods run: r²SCAN) used 19 vCPU-minutes.", "A calculation may also rest on runs that weren't added for it."]}}